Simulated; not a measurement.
{"kind": "the pinning of a ferroelectric domain wall by a point defect", "material": "HfO₂", "phase": "the polar orthorhombic phase (Pca2₁), with its long axis a, its polar and spacer layers of oxygen stacked along b, and its polar axis c. Its non-polar parent is taken as the cubic fluorite", "condition": "on its own relaxed lattice", "wall": "180° wall on (100), with the tetragonal pattern reversed and the polar layers in register", "domains": "B is A under the operation (a,b,−c) about a cation's site of the cubic fluorite. The tetragonal pattern is the oxygen columns' alternating shift along a.", "route": "As the wall moves, the threefold oxygens pass through the cations' plane, into the next tetrahedron along c.", "defect": "Ta in place of Hf, with a charge of +1", "site": "at (0, 0, 0) of the non-polar parent's cell", "method": "Plane-wave PAW DFT at 0 K, with no applied field and no zero-point energy, in our DFT code, whose builds are named with the runs below. The main method is r²SCAN+rVV10, on whose forces the structures were relaxed. The periodic cell has 192 sites and two walls, and is 42 Å long. Its vectors are held at the clean cell's, midway through a step. The defect repeats every 7.1 Å along the wall, one to 51 Å², and every energy is for that area. A uniform background balances its charge, with no correction. Its images make a charged sheet, whose field can attract a wall that is more polarisable than a domain. One wall was put at 6 places, 2.6 Å apart. At each, the defect began on its own site, wherever the switching had carried that, and its diffusion wasn't searched. Deep in a domain the defect lies 11.8 Å or more from either wall. Each time DFT relaxed it, the learned potential PET-MAD then relaxed 11 shaken copies, and DFT tried the lowest other forms that it found, and those from the wall's other places, if any. PET-MAD also relaxed up to 10 starts each time with one nearby oxygen moved by about 1 Å. DFT tried up to three low forms from those, and any like forms from the other places, short of a hop, which lowered none of the structures. A wall's stated distance leaves out any slide or lean of under a fifth of a step. At its lowest place, the host's moves and any empty site count from a clean cell whose wall lies only about there, which can shift them by 0.1 Å or more. A climbing elastic band joins each place to the next. It began on the clean wall's path, and on another too where PET-MAD found a lower one from other orders of the moving rows. The values in r²SCAN, PBEsol, LDA and HSE06 are single points on the main method's structures, stretched to each one's own lattice, which tend to agree better than separate relaxations would. Our DFT code's energies are on a shifted 2×2×1 k-mesh, at a cutoff of 540 eV (510 in HSE06). Its search for lower electronic states was on for each of those points, which were closed shells, without spin.", "numerical_checks": "For 55 cases in AlN, GaN and ZnO, a cell of 1.5 or 2 times the area, with longer columns, changed 54 bindings by 0.012 eV on average (7% of their mean size, and 0.15 eV at most, though some under 0.04 eV rose by half or more), and one by 0.22 eV, or 46% (GaN's N vacancy with a charge of +3, which took another form in the wider cell). But the barrier through the defect, less the clean wall's, fell in 46 of the 47 that have one, on average by about 100% of its mean size, and in nine enough to change its sign. For three defects in PbTiO₃, at 2.25 times the area, those two changes were 27% and 87%. For six at HfO₂'s Pbca wall, at twice the area, they were 7% and 104%, and for a charged vacancy the second changed sign. At another of HfO₂'s (010) walls three bindings fell by 8 to 38%, most for a charged vacancy that had held the wall partway through a step. So barriers, and such bindings, hold only for the cell that is named. Other walls of fluorites, and the niobates, hadn't been compared so. In 16 cases VASP's bindings on the same structures differed by 4% on average. Three times as many shaken copies changed none of 15 defects in AlN, HfO₂ and PbTiO₃ by over 1 meV, but shakes can miss a lower form altogether. Only fluorites can have had such starts, and the method says if they did. ", "series": ["The 180° wall on (100), with the tetragonal pattern reversed and the polar layers in register, moving so that the threefold oxygens pass through the cations' plane, into the next tetrahedron along c, in HfO₂, on its own relaxed lattice, with a defect at (0, 0, 0) of the non-polar parent's cell, in a supercell of 192 sites, changing the defect", "The 180° wall on (100), with the tetragonal pattern reversed and the polar layers in register, moving so that the threefold oxygens pass through the cations' plane, into the next tetrahedron along c, with Ta in place of a cation, with a charge of +1, at (0, 0, 0) of the non-polar parent's cell, in a supercell of 192 sites, changing the crystal"], "lab_check": "No measured wall energy, barrier or binding energy was found for HfO₂ or ZrO₂, so these values are unchecked. Of the first twelve 180° walls calculated in Hf₀.₅Zr₀.₅O₂, the main method's lowest is the one that is locally Pbca, which is the one that has been imaged (PMC8814215). That is a weak test, since earlier calculations agree. A preprint's line scans find more La at two of HfO₂'s walls than in the domains (arXiv:2603.15041), and our mark, set beforehand, was that La paired with a vacancy binds by over 0.05 eV at more than half of the walls. It does so at four of the six that were calculated, one of them by only 0.07 eV, and the other two give no binding, since the vacancy hops. That too is weak, as it tests only a sign, and our rule for telling a hop was settled after those runs.", "doubts": ["Some of these results are doubtful; see the notes after them."], "frame": "The wall lies in the xy plane, with the domain A above it and B below, and a step moves it upwards, so that B grows. From the non-polar parent, A's cations are shifted against its anions towards +x, and B's towards −x, and at a 90° wall both towards +z as well. A row is a line of atoms along x.", "meanings": "The binding energy is how far the lowest of the wall's places lies below the defect deep in the domain that it prefers. It's about zero or negative for a defect that repels the wall. The highest climb is the largest rise from any place to a later one as the wall passes, where steps beyond those calculated are taken to have the clean barrier.", "binding_energy_eV": {"r²SCAN+rVV10": 0.073, "r²SCAN": 0.076, "PBEsol": 0.075, "LDA": 0.075, "HSE06": 0.079}, "energy_deep_in_B_less_that_deep_in_A_eV": {"r²SCAN+rVV10": 0.002, "r²SCAN": 0.002, "PBEsol": 0.002, "LDA": 0.001, "HSE06": 0.003}, "clean_wall's_barrier_eV": {"r²SCAN+rVV10": 0.097, "r²SCAN": 0.09, "PBEsol": 0.103, "LDA": 0.124, "HSE06": 0.097}, "barrier_of_the_step_through_the_defect_upwards_and_downwards_eV": {"r²SCAN+rVV10": [0.229, 0.156], "r²SCAN": [0.22, 0.147], "PBEsol": [0.214, 0.136], "LDA": [0.232, 0.148], "HSE06": [0.228, 0.154]}, "highest_climb_to_pass_the_defect_upwards_and_downwards_eV": {"r²SCAN+rVV10": [0.229, 0.17], "r²SCAN": [0.22, 0.166], "PBEsol": [0.214, 0.178], "LDA": [0.232, 0.198], "HSE06": [0.228, 0.176]}, "agreement": "The methods agree on the sign of the defect's binding energy to the wall, and span 8% of the largest value. The methods agree on the sign of the barrier of the step through the defect, as the mean of its two directions, less the clean wall's, and span 31% of the largest value. The methods agree on the sign of the highest climb to pass the defect, in the harder direction, less the clean wall's barrier, and span 18% of the largest value.", "as_the_wall_passes": {"states": ["defect deep in A", "wall 6.5 Å below the defect", "top of band 1", "wall 3.9 Å below the defect", "top of band 2", "wall 1.3 Å below the defect", "top of band 3", "wall 1.3 Å above the defect", "top of band 4", "wall 3.9 Å above the defect", "top of band 5", "wall 6.5 Å above the defect", "defect deep in B"], "energies_eV": {"r²SCAN+rVV10": [0.0, -0.008, 0.086, -0.012, 0.086, -0.073, 0.157, 0.001, 0.059, -0.009, 0.1, 0.009, 0.002], "r²SCAN": [0.0, -0.008, 0.079, -0.011, 0.077, -0.076, 0.144, -0.003, 0.048, -0.011, 0.093, 0.009, 0.002], "PBEsol": [0.0, -0.008, 0.088, -0.012, 0.081, -0.075, 0.139, 0.003, 0.058, -0.01, 0.103, 0.009, 0.002], "LDA": [0.0, -0.008, 0.106, -0.015, 0.095, -0.075, 0.157, 0.008, 0.077, -0.009, 0.122, 0.009, 0.001], "HSE06": [0.0, -0.009, 0.086, -0.01, 0.082, -0.079, 0.149, -0.005, 0.048, -0.01, 0.102, 0.01, 0.003]}}, "in_r²SCAN+rVV10": {"clean_wall_energy_mJ_per_m2": 268, "single_domain": {"lattice_Å": {"a": 5.231, "b": 5.018, "c": 5.043}, "change_of_polarisation_as_the_wall_passes_by_Berry_phases_µC_per_cm2": 136.1}, "deep_in_A": {"Ta in place of Hf": {"distances_to_the_nearest_counter_ions_Å": [1.92, 2.04, 2.04, 2.05, 2.06, 2.15, 2.19, 3.31], "Bader_charge": 3.04}, "furthest_move_of_a_host_atom": "O, by 0.11 Å"}, "deep_in_B": {"Ta in place of Hf": {"distances_to_the_nearest_counter_ions_Å": [1.92, 2.04, 2.04, 2.05, 2.06, 2.15, 2.19, 3.31], "Bader_charge": 3.05}, "furthest_move_of_a_host_atom": "O, by 0.11 Å"}, "at_the_lowest_of_the_wall's_places": {"Ta in place of Hf": {"distances_to_the_nearest_counter_ions_Å": [1.9, 2.01, 2.06, 2.1, 2.11, 2.12, 2.17, 3.24], "Bader_charge": 3.04}, "furthest_move_of_a_host_atom": "O, by 0.12 Å"}}, "from_the_last_filled_level_to_the_first_empty_one_on_the_k-mesh_deep_in_A_deep_in_B_and_at_the_lowest_place_eV": {"about": "The charged sheet bends the bands across this cell, which can narrow these by 1 eV or more, and in a squat cell its images can widen them. So they're neither the crystal's gap nor a lone defect's level.", "r²SCAN+rVV10": [3.48, 3.5, 3.7], "HSE06": [4.53, 4.55, 4.71], "with_the_walls_and_no_defect": {"r²SCAN+rVV10": 4.75, "HSE06": 5.88}}, "structure_in_r²SCAN+rVV10": {"about": "The atoms within 3.9 Å of the defect at the lowest of the wall's places, in Å from it.", "atoms": ["Ta 0.000 0.000 0.000", "O 0.344 1.717 -0.738", "O 0.570 0.893 1.709", "O 1.316 -0.725 -1.409", "O -1.146 -1.039 -1.418", "O 1.219 -1.369 1.039", "O -1.888 0.888 0.384", "O -1.238 -1.337 1.170", "O 3.077 0.912 0.431", "O 0.311 -3.180 -0.724", "Hf 2.498 -0.031 2.269", "Hf -2.539 -0.034 2.275", "Hf 2.446 -2.351 -0.334", "Hf -2.523 -2.315 -0.325", "O -0.410 0.928 -3.348", "Hf 0.201 -2.338 -2.621", "Hf -0.018 -2.365 2.614", "Hf 2.521 2.702 -0.325", "O 2.364 1.858 -2.187", "Hf -2.597 2.666 -0.334", "Hf -0.026 2.673 2.613", "Hf -2.351 0.007 -2.950", "Hf 0.216 2.699 -2.636"]}, "notes_on_the_results": {"doubts": ["Band 4 has a well on its way. Between its images the highest climbs, upwards and downwards, are 0.07 and 0.07 eV in r²SCAN+rVV10, while the other values count only its top and its ends."]}, "run_times": ["r²SCAN+rVV10 relaxation of the unit cell in our DFT code, with starts or steps proposed by the learned potential PET-MAD, and its Berry phases (12 atoms): 73 s on 8 vCPUs (AMD EPYC).", "r²SCAN+rVV10 relaxations and elastic bands of a clean wall in our DFT code, with starts or steps proposed by the learned potential PET-MAD (96 atoms): 1,931 s on 8 vCPUs (AMD EPYC).", "r²SCAN+rVV10 single points in our DFT code, with a search for lower electronic states (96 atoms): 954 s on 8 vCPUs (AMD EPYC).", "r²SCAN+rVV10 relaxations and elastic bands of the clean wall in the defect's cell, in our DFT code, with starts or steps proposed by the learned potential PET-MAD (192 atoms): 2,864 s on 32 vCPUs (AMD EPYC).", "r²SCAN+rVV10 relaxations of the defect with the wall at one place, in our DFT code, with starts or steps proposed by the learned potential PET-MAD, 8 runs (192 atoms): 364 to 1,091 s each on 16 vCPUs (AMD EPYC, Intel Xeon).", "r²SCAN+rVV10 relaxations in our DFT code, where the defect's forms at the wall's places differed, from each other's: 14 s on 16 vCPUs (Intel Xeon).", "a search by the learned potential PET-MAD for forms of the defect with one anion moved far, and r²SCAN+rVV10 relaxations in our DFT code of any low ones, 8 runs (192 atoms): 97 to 447 s each on 16 vCPUs (AMD EPYC, Intel Xeon).", "r²SCAN+rVV10 elastic bands of one step of the wall, in our DFT code, with starts or steps proposed by the learned potential PET-MAD, 5 runs (192 atoms): 1,667 to 4,716 s each on 16 vCPUs (Intel Xeon).", "r²SCAN+rVV10 single points in our DFT code, with a search for lower electronic states, 2 runs (192 atoms): 1,357 to 9,027 s each on 16 vCPUs (AMD EPYC, Intel Xeon).", "r²SCAN relaxation of the unit cell in our DFT code, with starts or steps proposed by the learned potential PET-MAD, and its Berry phases (12 atoms): 61 s on 8 vCPUs (AMD EPYC).", "r²SCAN single points in our DFT code, with a search for lower electronic states, 2 runs (192 atoms): 1,471 to 2,629 s each on 16 vCPUs (AMD EPYC).", "PBEsol relaxation of the unit cell in our DFT code, with starts or steps proposed by the learned potential PET-MAD, and its Berry phases (12 atoms): 63 s on 8 vCPUs (AMD EPYC).", "PBEsol single points in our DFT code, with a search for lower electronic states, 2 runs (192 atoms): 311 to 954 s each on 16 vCPUs (AMD EPYC, Intel Xeon).", "LDA relaxation of the unit cell in our DFT code, with starts or steps proposed by the learned potential PET-MAD, and its Berry phases (12 atoms): 55 s on 8 vCPUs (AMD EPYC).", "LDA single points in our DFT code, with a search for lower electronic states, 2 runs (192 atoms): 309 to 806 s each on 16 vCPUs (AMD EPYC, Intel Xeon).", "HSE06 relaxation of the unit cell in our DFT code, with starts or steps proposed by the learned potential PET-MAD (12 atoms): 63 s on 8 vCPUs (AMD EPYC).", "HSE06 single points in our DFT code, with a search for lower electronic states (192 atoms): 183 s on one H200.", "HSE06 single points in our DFT code, with a search for lower electronic states (192 atoms): 363 s on one H100."]}